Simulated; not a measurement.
{"formula": "La2Pd9Ag", "space_group": "P4/mmm", "property": "plasma frequency and Fermi velocity", "method": {"name": "r²SCAN", "program": "The DFT code and BoltzTraP2 26.3.1", "known_error": "In our tests on 28 metals, its plasma frequencies missed the measured ones by 13% in the median and were mostly too high, most of all in the magnets Fe and FeSn, at 1.7 and 2.6 times the measured."}, "notes": ["BoltzTraP2 interpolated the bands from 11616 irreducible k-points. The sums over the Fermi surface are at 300 K, without spin–orbit coupling. The plasma frequency is Drude's, unscreened. All electrons are taken to have one mean free path λ, which isn't calculated. Correlations that make electrons heavier are left out."], "structure": {"cell": {"a": 4.168, "c": 12.135}, "sites": [["La", "2g", 0, 0, 0.3223], ["Pd", "1c", 0.5, 0.5, 0], ["Pd", "2e", 0, 0.5, 0.5], ["Pd", "2h", 0.5, 0.5, 0.3288], ["Pd", "4i", 0, 0.5, 0.1543], ["Ag", "1a", 0, 0, 0]], "relaxed_in": "r²SCAN", "starting_structure": "a calculated one from the Alexandria database"}, "values": {"plasma_frequency_eV": 3.42, "rms_fermi_velocity_1e5_m_per_s": 3.37, "resistivity_times_mean_free_path_1e-16_ohm_m2": 18.8, "lowest_plasma_frequency_eV": 2.94, "highest_plasma_frequency_eV": 3.64, "resistivity_times_mean_free_path_along_best_axis_1e-16_ohm_m2": 17.3, "resistivity_times_mean_free_path_along_worst_axis_1e-16_ohm_m2": 22.5}, "ground_state": {"method": "r²SCAN", "program": "dft", "energy_above_hull_meV_per_atom": 53, "magnetic_order": "none"}, "notes_on_the_results": {"notes": ["The plasma frequency is 3.64 eV in the ab plane and 2.94 along c, with a root mean square of 3.42. On their own k-mesh, these sums have 0.69 states per eV and atom at the Fermi level.", "The resistivity times λ is 17.3 × 10⁻¹⁶ Ω m² in the ab plane and 22.5 along c, with a harmonic mean of 18.8."]}, "run_times": {"this_property": ["r²SCAN single point with band energies (12 atoms, 200 k-points, bands at 50 k-points): 34 s on 4 vCPUs (Intel Xeon).", "r²SCAN single point with band energies, 34 runs (12 atoms, 200 k-points): from 12 s (bands at 105 k-points) to 79 s (bands at 726 k-points) on 16 vCPUs, summing to 26 min.", "BoltzTraP2, band interpolation and Boltzmann transport, 5 runs (12 atoms, 9 bands): from 4 s (50 irreducible k-points) to 24 s (1,598 irreducible k-points) on 4 vCPUs (AMD EPYC), summing to 47 s.", "BoltzTraP2, band interpolation and Boltzmann transport, 2 runs (12 atoms, 9 bands): 82 s (4,224 irreducible k-points) and 11 min (11,616 irreducible k-points) on 32 vCPUs (AMD EPYC).", "Together these used 14 vCPU-hours."]}}